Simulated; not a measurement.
{"series": "Reduction of Au(III) with 1 × oxalate, at a net charge of q, to Au(I), with no proton", "what_changes": "the net charge q, by protons", "about": "These values are gathered from the members' own records, and the series may have further members that aren't given here. A pair of members is compared in the methods that have both. The methods disagree on it if two put it in opposite orders, each by more than any stated margin, and it's otherwise too close to tell if one is within that margin. Signs are counted likewise. A percentage is null where the mean size is within the margin. Agreement between methods doesn't show that they're right.", "quantities": [{"quantity": "standard potential against the hydrogen electrode, in V, with 12 outer waters", "methods_and_checks": ["Single points in def2-TZVPD and SMD water, with any CCSD(T) in a local approximation (DLPNO) and near its basis limit, on B3LYP-D4's structures and vibrations of the lowest forms that a learned potential proposed, at 25 °C. Any CCSD(T) has ωB97M-V's outer waters. All methods share their arrangements, which scatter by about 6 kJ/mol a solute, so small differences between members may be chance. Against 76 potentials that were measured, or follow from measured constants, ωB97M-V's values with 12 outer waters were 0.20 V off on average (34% of their mean size), with a mean error of +0.12. The other methods' average misses were: PBE0-D3(BJ) 0.19, r²SCAN-D4 0.31, CCSD(T) 0.08 (on 12). Between like-charged cases that differ only in the ion or the ligand, the 104 changes were off by 35% of their measured mean size, and 96% of the 83 of 0.2 V or more had the right sign. Within one oxidation state, the 46 changes were off by 14% of their measured mean size, and 100% of the 35 of 0.2 V or more had the right sign. The check of ωB97M-V, whose marks were 0.3 V, 50% and 85%, was passed."], "members": [{"member": "q = +1", "note": "[Au(C₂O₄)(H₂O)₂]⁺ + 2 e⁻ ⇌ [Au(C₂O₄)(H₂O)]⁻ + H₂O.", "ωB97M-V": 1.21, "PBE0-D3(BJ)": 1.18, "r²SCAN-D4": 0.92, "CCSD(T)": 1.1}, {"member": "q = 0", "note": "[Au(C₂O₄)(OH)(H₂O)] + 2 e⁻ ⇌ [Au(C₂O₄)(OH)]²⁻ + H₂O.", "ωB97M-V": 0.89, "PBE0-D3(BJ)": 0.91, "r²SCAN-D4": 0.65, "CCSD(T)": 0.83}], "agreement": {"margin": 0.05, "all methods": {"on_each_member's_sign": {"agree": 2, "disagree": 0}, "on_each_pair's_order": {"agree": 1, "disagree": 0}}, "PBE0-D3(BJ) against ωB97M-V": {"on_each_member's_sign": {"agree": 2, "disagree": 0}, "on_each_pair's_order": {"agree": 1, "disagree": 0}, "mean_difference": -0.005, "mean_absolute_difference_as_percent_of_the_mean_size": 2.4, "mean_absolute_difference_in_changes_between_members_as_percent_of_their_mean_size": 15.6}, "r²SCAN-D4 against ωB97M-V": {"on_each_member's_sign": {"agree": 2, "disagree": 0}, "on_each_pair's_order": {"agree": 1, "disagree": 0}, "mean_difference": -0.265, "mean_absolute_difference_as_percent_of_the_mean_size": 25.2, "mean_absolute_difference_in_changes_between_members_as_percent_of_their_mean_size": 15.6}, "CCSD(T) against ωB97M-V": {"on_each_member's_sign": {"agree": 2, "disagree": 0}, "on_each_pair's_order": {"agree": 1, "disagree": 0}, "mean_difference": -0.085, "mean_absolute_difference_as_percent_of_the_mean_size": 8.1, "mean_absolute_difference_in_changes_between_members_as_percent_of_their_mean_size": 15.6}}}, {"quantity": "standard potential against the hydrogen electrode, in V, with no outer waters", "methods_and_checks": ["Single points in def2-TZVPD and SMD water, with any CCSD(T) in a local approximation (DLPNO) and near its basis limit, on B3LYP-D4's structures and vibrations of the lowest forms that a learned potential proposed, at 25 °C. Each species' form was chosen by ωB97M-V, allowing for outer waters, and so needn't be its lowest without them, or in another method. Against 76 potentials that were measured, or follow from measured constants, ωB97M-V's values with no outer waters were 0.47 V off on average (83% of their mean size), with a mean error of +0.43. The other methods' average misses were: PBE0-D3(BJ) 0.36, r²SCAN-D4 0.27, LC-ωPBE-D3(BJ) 0.44, CCSD(T) 0.29 (on 12). Between like-charged cases that differ only in the ion or the ligand, the 104 changes were off by 29% of their measured mean size, and 99% of the 83 of 0.2 V or more had the right sign. Within one oxidation state, the 46 changes were off by 18% of their measured mean size, and 100% of the 35 of 0.2 V or more had the right sign. The check of ωB97M-V, whose marks were 0.3 V, 50% and 85%, was missed."], "members": [{"member": "q = +1", "note": "[Au(C₂O₄)(H₂O)₂]⁺ + 2 e⁻ ⇌ [Au(C₂O₄)(H₂O)]⁻ + H₂O.", "ωB97M-V": 1.54, "PBE0-D3(BJ)": 1.33, "r²SCAN-D4": 1.1, "LC-ωPBE-D3(BJ)": 1.32, "CCSD(T)": 1.34}, {"member": "q = 0", "note": "[Au(C₂O₄)(OH)(H₂O)] + 2 e⁻ ⇌ [Au(C₂O₄)(OH)]²⁻ + H₂O.", "ωB97M-V": 1.12, "PBE0-D3(BJ)": 0.93, "r²SCAN-D4": 0.73, "LC-ωPBE-D3(BJ)": 0.9, "CCSD(T)": 0.96}], "agreement": {"margin": 0.05, "all methods": {"on_each_member's_sign": {"agree": 2, "disagree": 0}, "on_each_pair's_order": {"agree": 1, "disagree": 0}}, "PBE0-D3(BJ) against ωB97M-V": {"on_each_member's_sign": {"agree": 2, "disagree": 0}, "on_each_pair's_order": {"agree": 1, "disagree": 0}, "mean_difference": -0.2, "mean_absolute_difference_as_percent_of_the_mean_size": 15.0, "mean_absolute_difference_in_changes_between_members_as_percent_of_their_mean_size": 4.8}, "r²SCAN-D4 against ωB97M-V": {"on_each_member's_sign": {"agree": 2, "disagree": 0}, "on_each_pair's_order": {"agree": 1, "disagree": 0}, "mean_difference": -0.415, "mean_absolute_difference_as_percent_of_the_mean_size": 31.2, "mean_absolute_difference_in_changes_between_members_as_percent_of_their_mean_size": 11.9}, "LC-ωPBE-D3(BJ) against ωB97M-V": {"on_each_member's_sign": {"agree": 2, "disagree": 0}, "on_each_pair's_order": {"agree": 1, "disagree": 0}, "mean_difference": -0.22, "mean_absolute_difference_as_percent_of_the_mean_size": 16.5, "mean_absolute_difference_in_changes_between_members_as_percent_of_their_mean_size": 0.0}, "CCSD(T) against ωB97M-V": {"on_each_member's_sign": {"agree": 2, "disagree": 0}, "on_each_pair's_order": {"agree": 1, "disagree": 0}, "mean_difference": -0.18, "mean_absolute_difference_as_percent_of_the_mean_size": 13.5, "mean_absolute_difference_in_changes_between_members_as_percent_of_their_mean_size": 9.5}}}]}